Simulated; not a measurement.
{"formula": "Pd3B", "space_group": "Pnma", "property": "shifts of the vibrations at Γ with pressure", "method": {"name": "harmonic modes at Γ, from force constants by perturbation theory in r²SCAN, in cells with 2% less and more volume, with the shape and atoms relaxed", "program": "The DFT code, with our own scripts for the modes and their slopes", "known_error": "In our only test on a metal, Sb, the slope was nearly twice the measured one, while in 14 insulators without moments, half of 62 measured slopes, all under 10 cm⁻¹ per GPa, were met within 0.4."}, "notes": ["A Grüneisen parameter is −d ln ν/d ln V, and a slope is that times the frequency over the bulk modulus, both at zero pressure and 0 K.", "In our tests, two codes' Grüneisen parameters differed by up to 0.15 for lines above 170 cm⁻¹, and mostly by up to 0.4 for those from 90 to 150, and none under 90 was compared. For a line near 90 cm⁻¹ that pressure softens fast, they were −5.9 and −4.4.", "In our tests on 20 non-magnetic metals in r²SCAN, 1.5 times the k-points along each axis changed the highest line's Grüneisen parameter by 3% or less in 18, and by 10 and 14% in the other two.", "The k-points can move a metal's low modes far: in our tests a denser mesh raised one by half in one metal, and made a large imaginary one real in another."], "caution": "Some of these results are doubtful; see the notes after them.", "structure": {"cell": {"a": 5.483, "b": 7.629, "c": 4.862}, "sites": [["Pd", "4c", 0.0387, 0.25, 0.1587], ["Pd", "8d", 0.1791, 0.0718, 0.6762], ["B", "4c", 0.3886, 0.25, 0.9349]], "relaxed_in": "r²SCAN", "starting_structure": "a measured one from the Crystallography Open Database"}, "values": {"highest_mode_slope_cm-1_per_GPa": 3.5, "highest_mode_gruneisen_parameter": 1.23, "least_gruneisen_parameter_of_modes_from_50_cm-1": 0.2, "modes": [{"frequency_cm-1": 66, "symmetry": "Au", "allowed_in": "neither Raman nor infrared", "gruneisen_parameter": 0.2, "slope_cm-1_per_GPa": 0.1, "kinetic_energy_and_motion": "Pd 95%"}, {"frequency_cm-1": 71, "symmetry": "B1g", "allowed_in": "Raman", "gruneisen_parameter": 2.9, "slope_cm-1_per_GPa": 1.1, "kinetic_energy_and_motion": "Pd 99%"}, {"frequency_cm-1": 75, "symmetry": "B2u", "allowed_in": "infrared", "gruneisen_parameter": 3.4, "slope_cm-1_per_GPa": 1.3, "kinetic_energy_and_motion": "Pd 100%"}, {"frequency_cm-1": 82, "symmetry": "Ag", "allowed_in": "Raman", "gruneisen_parameter": 3.4, "slope_cm-1_per_GPa": 1.4, "kinetic_energy_and_motion": "Pd 99%"}, {"frequency_cm-1": 98, "symmetry": "Ag", "allowed_in": "Raman", "gruneisen_parameter": 3.6, "slope_cm-1_per_GPa": 1.9, "kinetic_energy_and_motion": "Pd 99%"}, {"frequency_cm-1": 102, "symmetry": "B1g", "allowed_in": "Raman", "gruneisen_parameter": 1.9, "slope_cm-1_per_GPa": 1.0, "kinetic_energy_and_motion": "Pd 96%"}, {"frequency_cm-1": 103, "symmetry": "B2g", "allowed_in": "Raman", "gruneisen_parameter": 2.4, "slope_cm-1_per_GPa": 1.3, "kinetic_energy_and_motion": "Pd 96%"}, {"frequency_cm-1": 110, "symmetry": "B3g", "allowed_in": "Raman", "gruneisen_parameter": 2.3, "slope_cm-1_per_GPa": 1.3, "kinetic_energy_and_motion": "Pd 100%"}, {"frequency_cm-1": 112, "symmetry": "B3u", "allowed_in": "infrared", "gruneisen_parameter": 4.1, "slope_cm-1_per_GPa": 2.4, "kinetic_energy_and_motion": "Pd 100%"}, {"frequency_cm-1": 116, "symmetry": "Ag", "allowed_in": "Raman", "gruneisen_parameter": 3.9, "slope_cm-1_per_GPa": 2.4, "kinetic_energy_and_motion": "Pd 100%"}, {"frequency_cm-1": 118, "symmetry": "B3g", "allowed_in": "Raman", "gruneisen_parameter": 2.2, "slope_cm-1_per_GPa": 1.4, "kinetic_energy_and_motion": "Pd 100%"}, {"frequency_cm-1": 120, "symmetry": "Au", "allowed_in": "neither Raman nor infrared", "gruneisen_parameter": 2.7, "slope_cm-1_per_GPa": 1.7, "kinetic_energy_and_motion": "Pd 100%"}, {"frequency_cm-1": 124, "symmetry": "B3u", "allowed_in": "infrared", "gruneisen_parameter": 3.0, "slope_cm-1_per_GPa": 1.9, "kinetic_energy_and_motion": "Pd 99%"}, {"frequency_cm-1": 130, "symmetry": "B1g", "allowed_in": "Raman", "gruneisen_parameter": 3.1, "slope_cm-1_per_GPa": 2.2, "kinetic_energy_and_motion": "Pd 100%"}, {"frequency_cm-1": 139, "symmetry": "Au", "allowed_in": "neither Raman nor infrared", "gruneisen_parameter": 2.6, "slope_cm-1_per_GPa": 1.9, "kinetic_energy_and_motion": "Pd 99%"}, {"frequency_cm-1": 151, "symmetry": "Ag", "allowed_in": "Raman", "gruneisen_parameter": 1.4, "slope_cm-1_per_GPa": 1.1, "kinetic_energy_and_motion": "Pd 97%"}, {"frequency_cm-1": 154, "symmetry": "B1g", "allowed_in": "Raman", "gruneisen_parameter": 3.4, "slope_cm-1_per_GPa": 2.7, "kinetic_energy_and_motion": "Pd 99%"}, {"frequency_cm-1": 156, "symmetry": "B2g", "allowed_in": "Raman", "gruneisen_parameter": 1.1, "slope_cm-1_per_GPa": 0.9, "kinetic_energy_and_motion": "Pd 98%"}, {"frequency_cm-1": 158, "symmetry": "B2u", "allowed_in": "infrared", "gruneisen_parameter": 2.9, "slope_cm-1_per_GPa": 2.4, "kinetic_energy_and_motion": "Pd 97%"}, {"frequency_cm-1": 163, "symmetry": "Au", "allowed_in": "neither Raman nor infrared", "gruneisen_parameter": 1.5, "slope_cm-1_per_GPa": 1.3, "kinetic_energy_and_motion": "Pd 94%"}, {"frequency_cm-1": 163, "symmetry": "B1u", "allowed_in": "infrared", "gruneisen_parameter": 1.4, "slope_cm-1_per_GPa": 1.2, "kinetic_energy_and_motion": "Pd 96%"}, {"frequency_cm-1": 170, "symmetry": "B1u", "allowed_in": "infrared", "gruneisen_parameter": 1.66, "slope_cm-1_per_GPa": 1.5, "kinetic_energy_and_motion": "Pd 96%"}, {"frequency_cm-1": 173, "symmetry": "B2u", "allowed_in": "infrared", "gruneisen_parameter": 2.96, "slope_cm-1_per_GPa": 2.7, "kinetic_energy_and_motion": "Pd 100%"}, {"frequency_cm-1": 178, "symmetry": "B2g", "allowed_in": "Raman", "gruneisen_parameter": 1.65, "slope_cm-1_per_GPa": 1.6, "kinetic_energy_and_motion": "Pd 94%"}, {"frequency_cm-1": 180, "symmetry": "B3g", "allowed_in": "Raman", "gruneisen_parameter": 2.94, "slope_cm-1_per_GPa": 2.8, "kinetic_energy_and_motion": "Pd 99%"}, {"frequency_cm-1": 183, "symmetry": "B3u", "allowed_in": "infrared", "gruneisen_parameter": 2.33, "slope_cm-1_per_GPa": 2.3, "kinetic_energy_and_motion": "Pd 98%"}, {"frequency_cm-1": 184, "symmetry": "B1u", "allowed_in": "infrared", "gruneisen_parameter": 1.27, "slope_cm-1_per_GPa": 1.2, "kinetic_energy_and_motion": "Pd 99%"}, {"frequency_cm-1": 190, "symmetry": "B3g", "allowed_in": "Raman", "gruneisen_parameter": 2.09, "slope_cm-1_per_GPa": 2.1, "kinetic_energy_and_motion": "Pd 92%"}, {"frequency_cm-1": 197, "symmetry": "B2g", "allowed_in": "Raman", "gruneisen_parameter": 2.59, "slope_cm-1_per_GPa": 2.7, "kinetic_energy_and_motion": "Pd 99%"}, {"frequency_cm-1": 203, "symmetry": "B3u", "allowed_in": "infrared", "gruneisen_parameter": 1.63, "slope_cm-1_per_GPa": 1.8, "kinetic_energy_and_motion": "Pd 98%"}, {"frequency_cm-1": 210, "symmetry": "Ag", "allowed_in": "Raman", "gruneisen_parameter": 1.62, "slope_cm-1_per_GPa": 1.8, "kinetic_energy_and_motion": "Pd 97%"}, {"frequency_cm-1": 212, "symmetry": "B1u", "allowed_in": "infrared", "gruneisen_parameter": 1.91, "slope_cm-1_per_GPa": 2.1, "kinetic_energy_and_motion": "Pd 100%"}, {"frequency_cm-1": 232, "symmetry": "B2g", "allowed_in": "Raman", "gruneisen_parameter": 2.06, "slope_cm-1_per_GPa": 2.5, "kinetic_energy_and_motion": "Pd 100%"}, {"frequency_cm-1": 329, "symmetry": "Au", "allowed_in": "neither Raman nor infrared", "gruneisen_parameter": 2.01, "slope_cm-1_per_GPa": 3.5, "kinetic_energy_and_motion": "B 88%; stretches Pd–B"}, {"frequency_cm-1": 330, "symmetry": "B3g", "allowed_in": "Raman", "gruneisen_parameter": 1.78, "slope_cm-1_per_GPa": 3.1, "kinetic_energy_and_motion": "B 89%; stretches Pd–B"}, {"frequency_cm-1": 348, "symmetry": "B1u", "allowed_in": "infrared", "gruneisen_parameter": 2.54, "slope_cm-1_per_GPa": 4.7, "kinetic_energy_and_motion": "B 90%; stretches Pd–B"}, {"frequency_cm-1": 354, "symmetry": "B2g", "allowed_in": "Raman", "gruneisen_parameter": 2.65, "slope_cm-1_per_GPa": 5.0, "kinetic_energy_and_motion": "B 90%; stretches Pd–B"}, {"frequency_cm-1": 365, "symmetry": "B2u", "allowed_in": "infrared", "gruneisen_parameter": 1.18, "slope_cm-1_per_GPa": 2.3, "kinetic_energy_and_motion": "B 93%; stretches Pd–B"}, {"frequency_cm-1": 408, "symmetry": "B1g", "allowed_in": "Raman", "gruneisen_parameter": 1.34, "slope_cm-1_per_GPa": 2.9, "kinetic_energy_and_motion": "B 95%; stretches Pd–B"}, {"frequency_cm-1": 430, "symmetry": "Ag", "allowed_in": "Raman", "gruneisen_parameter": 2.28, "slope_cm-1_per_GPa": 5.2, "kinetic_energy_and_motion": "B 96%; stretches Pd–B"}, {"frequency_cm-1": 433, "symmetry": "B3u", "allowed_in": "infrared", "gruneisen_parameter": 2.27, "slope_cm-1_per_GPa": 5.2, "kinetic_energy_and_motion": "B 96%; stretches Pd–B"}, {"frequency_cm-1": 440, "symmetry": "Ag", "allowed_in": "Raman", "gruneisen_parameter": 1.29, "slope_cm-1_per_GPa": 3.0, "kinetic_energy_and_motion": "B 95%; stretches Pd–B"}, {"frequency_cm-1": 449, "symmetry": "B3u", "allowed_in": "infrared", "gruneisen_parameter": 1.27, "slope_cm-1_per_GPa": 3.0, "kinetic_energy_and_motion": "B 96%; stretches Pd–B"}, {"frequency_cm-1": 538, "symmetry": "B1u", "allowed_in": "infrared", "gruneisen_parameter": 1.24, "slope_cm-1_per_GPa": 3.5, "kinetic_energy_and_motion": "B 98%; stretches Pd–B"}, {"frequency_cm-1": 542, "symmetry": "B2g", "allowed_in": "Raman", "gruneisen_parameter": 1.23, "slope_cm-1_per_GPa": 3.5, "kinetic_energy_and_motion": "B 97%; stretches Pd–B"}], "bulk_modulus_GPa": 189, "percent_change_of_axes_for_1_percent_of_volume": {"a": 0.3, "b": 0.47, "c": 0.23}}, "ground_state": {"method": "r²SCAN", "program": "dft", "energy_above_hull_meV_per_atom": 0, "magnetic_order": "none"}, "notes_on_the_results": {"notes": ["If it's really a metal, free electrons largely hide the infrared lines.", "A separate calculation of its harmonic spectrum, by frozen waves, found no imaginary mode at its own wavevectors."]}, "run_times": {"this_property": ["r²SCAN relaxation in a fixed cell, 6 runs (16 atoms, 420 k-points): from 22 s (3 steps) to 29 s (4 steps) on 16 vCPUs (AMD EPYC), summing to 2.6 min.", "r²SCAN DFPT Γ-point phonons with their ground state, 3 runs (16 atoms, 420 k-points): 29 to 33 min each on 16 vCPUs (AMD EPYC), summing to 93 min.", "Together these used 26 vCPU-hours."]}}